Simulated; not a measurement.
{"formula": "YCuS2", "space_group": "Pnma", "property": "point defect", "of": {"defect": "Cu vacancy"}, "method": {"name": "r²SCAN supercell at one k-point, searched from several starting structures in PBEsol, corrected for its size, and set against HSE06's band edges", "program": "VASP 6.6.1, with our DFT code for the band edges and the permittivity, and pydefect 0.10.1 for the correction", "known_error": "This sort of defect wasn't checked systematically, but donors' levels deeper than 0.1 eV were 0.4 eV from measured ones on average, and anion vacancies' 0.6 eV; formation energies were 0.5 eV off for Schottky and Frenkel pairs, nearly all in halides, and a like calculation of neutral oxygen vacancies was 0.8 eV off."}, "notes": ["Charges from +1 to −1 were calculated, in a supercell of 64 atoms whose images lie 10.1 Å apart. There, at one mean-value k-point, away from Γ, VASP relaxed five defect structures with PBEsol, and then, with r²SCAN, the best at each charge that the defect held. A relaxation stops, often at its first step in the second functional, once it is predicted to gain under 4 meV more in the first or 8 meV in the second, and that gain is counted. One that runs out of steps may have up to 50 meV left. The size correction (after Kumagai and Oba) uses a static permittivity of 13.3 to 16.0 by axis.", "The remaining notes are on the crystal's structure and ground state.", "r²SCAN puts Cu's and Ag's filled d levels too high, so such a compound's gap is typically 0.6 to 1.1 eV too narrow, and can close."], "caution": "Some of these results are doubtful; see the notes after them.", "structure": {"cell": {"a": 13.454, "b": 3.946, "c": 6.245}, "sites": [["Y", "4c", 0.1345, 0.25, 0.0023], ["Cu", "4c", 0.4565, 0.25, 0.1218], ["S", "4c", 0.2979, 0.25, 0.2562], ["S", "4c", 0.4612, 0.25, 0.7461]], "relaxed_in": "r²SCAN", "starting_structure": "a measured one from the Crystallography Open Database"}, "values": {"host_band_gap_eV": 2.67, "stable_charges": [0, -1], "transition_levels": [{"charges": "0/-1", "above_valence_band_eV": 0.06, "below_conduction_band_eV": 2.61, "kind": "shallow acceptor"}], "formation_energy_with_fermi_level_at_valence_band_top_eV": {"0": 1.15, "-1": 1.21}, "formation_energy_with_fermi_level_in_mid_gap_eV": -0.12, "growth_for_these_energies": {"favours_the_defect": "most", "chemical_potentials_from_elements_at_0_K_eV": {"Cu": -0.22}, "in_equilibrium_with": ["solid Y₂S₃ (structure by analogy)", "solid CuS from the Materials Project"]}, "opposite_growth": {"chemical_potentials_from_elements_at_0_K_eV": {"Cu": 0.0}, "in_equilibrium_with": ["elemental Cu"], "adds_to_formation_energy_eV": 0.22}}, "ground_state": {"method": "r²SCAN", "program": "our DFT code", "energy_above_hull_meV_per_atom": 0, "magnetic_order": "none"}, "notes_on_the_results": {"notes": ["Aligned by the mean electrostatic potential, HSE06's valence-band top lies 0.65 eV below r²SCAN's, and its conduction-band bottom 0.10 eV above r²SCAN's, whose gap is 1.92 eV with the supercell's settings. Unless it is said below, a deep level stays put while those edges move, so its depth changes by that edge's shift.", "The level (0/−1) is shallow: no deeper state of its hole was found by a search that began in PBEsol, and a hydrogen-like model with a calculated band mass of 0.93 free-electron masses binds it by roughly 0.062 eV.", "At a charge of −1, its 4 nearest S (at first 2.29 to 2.41 Å away) move about 0.05 Å outwards, and its 2 nearest Cu (at first 2.75 Å away) move about 0.05 Å inwards.", "With the Fermi level less than 1.46 eV below the conduction-band bottom its energy is below zero, so it would form until it had pushed the Fermi level back.", "HSE06 often makes so wide a gap too narrow, by a few tenths of an eV or, in the widest, by over 2 eV, so levels may lie further from one edge or both than is given, and one just inside the true gap may be missed. The edges' error also passes into the formation energies of charged states, and of those with a shallow or localised carrier.", "Another form of this crystal is 1 meV per atom lower, so this one may be unstable to a distortion that this supercell can't hold."]}, "run_times": {"this_property": ["Our DFT code, r²SCAN single point (16 atoms, 30 k-points): 10 s on 4 vCPUs (AMD EPYC).", "Our DFT code, HSE06 single point with band energies (16 atoms, 30 k-points, bands at 4 k-points): 1.8 min on 16 vCPUs (AMD EPYC).", "Our DFT code, r²SCAN single point with band energies (16 atoms, 64 k-points, bands at 4 k-points): 16 s on 4 vCPUs (AMD EPYC).", "Our DFT code, r²SCAN DFPT Γ-point phonons, permittivity and Born charges with their ground state (16 atoms, 48 k-points, further k-points of its own for the field's response): 88 s on 16 vCPUs (AMD EPYC).", "pydefect, finite-size charge corrections, 6 runs: 2 to 4 s each on 4 vCPUs (AMD EPYC), summing to 16 s.", "Its runs, timed or not, include those on the perfect crystal, and any on an element, but not those behind its hull of competing phases."]}}